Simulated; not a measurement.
{"formula": "Rb4Ag2BiAs", "space_group": "Amm2", "property": "refractive index and optical absorption", "method": {"name": "r²SCAN+rVV10 by independent particles, moved to HSE06's gap, without excitons, local fields, phonons or spin–orbit coupling", "program": "dft", "known_error": "In our tests on 54 crystals with direct gaps over 1.2 eV, it missed the refractive index measured below the gap by 3% on average, while Abbe numbers were about a quarter too high, and absorption near the edge was often only half the measured."}, "notes": ["If p, d or f levels of Bi form a band edge, spin–orbit coupling mixes them, which can brighten a weak or forbidden transition, though not one that parity forbids, and can shrink the spread between polarisations.", "The onsets share the error of HSE06's gap. In our tests on 56 compounds of Tl, Pb or Bi, HSE06 without spin–orbit coupling missed the measured gap by 0.5 eV on average, and was usually too wide.", "The remaining notes are on the crystal's structure and ground state.", "The gap in r²SCAN+rVV10 is typically 20 to 30% too narrow, by our tests.", "With spin–orbit coupling a gap in r²SCAN+rVV10 is usually too narrow, so it needn't be nearer the real one than the gap without."], "caution": "Some of these results are doubtful; see the notes after them.", "values": {"refractive_index_at_long_wavelengths": 2.64, "electronic_permittivity": 6.99, "refractive_index_at_589_nm": 3.52, "refractive_index_at_589_nm_by_polarisation": {"along a": 3.68, "along b": 3.0, "along c": 3.83}, "birefringence_at_long_wavelengths": 0.428, "birefringence_at_589_nm": 0.826, "abbe_number": null, "onset_of_direct_absorption_at_1_per_μm_eV": 2.09, "onset_above_band_gap_eV": 0.54, "onset_of_direct_absorption_at_10_per_μm_eV": 2.29, "direct_absorption_at_589_nm_per_μm": 1.2, "efficiency_of_an_ideal_solar_cell_0.5_μm_thick_by_direct_absorption_percent": 17.4}, "structure": {"cell": {"a": 6.39, "b": 10.737, "c": 8.242}, "sites": [["Rb", "4d", 0, 0.1637, 0], ["Rb", "4e", 0.5, 0.1773, 0.2958], ["Ag", "4c", 0.2684, 0, 0.6716], ["Bi", "2a", 0, 0, 0.4085], ["As", "2b", 0.5, 0, 0.9218]], "relaxed_in": "r²SCAN+rVV10", "starting_structure": "a calculated one from the Open Quantum Materials Database"}, "ground_state": {"method": "r²SCAN+rVV10", "program": "dft", "energy_above_hull_meV_per_atom": 7, "magnetic_order": "none"}, "notes_on_the_results": {"notes": ["Every transition is moved up by 0.26 eV, which makes the least direct gap 1.57 eV, as in HSE06. That is also its band gap, to within 0.02 eV.", "The transition across r²SCAN+rVV10's least direct gap, at Γ, is forbidden or nearly so: its Kane energy 2|p|²/m is under 0.01 eV. The first transition at that point whose mean Kane energy is 1 eV or more lies 0.62 eV higher.", "Direct absorption that is under 1 per μm, but can still matter in a thick piece, begins at the least direct gap of 1.57 eV.", "Some polarisation reaches 1 per μm at 1.83 eV, and at 2.12 eV all of them do, a spread of 0.29 eV. By axis, it is first reached at 2.12 eV along a, 1.83 eV along b and 2.10 eV along c.", "Up to 9 eV, the mean ε₂, smoothed by 0.1 eV, has peaks of 14 at 3.0 eV and 6.8 at 4.6 eV.", "Light of 589 nm lies above the direct gap, so the index there is the real part of a complex one, which we haven't tested and which can change fast with the wavelength. The mean index rises by 0.6839 from 656 to 486 nm, for an Abbe number of 3.7, which doesn't count, since the crystal absorbs at or near those wavelengths.", "Sunlight (AM1.5G) offers 27.0 mA/cm² above the band gap of 1.56 eV, of which a film 500 nm thick on a mirror, with no reflection at its front, absorbs 15.2. With only the radiative loss of a perfect absorber with that gap, a film's efficiency would be 17.4%.", "Spin–orbit coupling, which is left out, narrows the least direct gap by 0.17 eV, and may move the onsets by as much. The absorption at 589 nm could then be much stronger."]}, "run_times": {"this_property": ["HSE06 single point with band energies (8 atoms, 75 k-points, bands at 4 k-points): 42 s on 16 vCPUs (Intel Xeon).", "r²SCAN+rVV10 single point with independent-particle optics (8 atoms, 72 k-points, 36-point k-mesh for the optics, 101 bands, k·p interpolation between the k-points): 82 s on 4 vCPUs (Intel Xeon).", "r²SCAN+rVV10 single point with independent-particle optics (8 atoms, 72 k-points, 1 k-point for the optics, 14 empty bands): 45 s on 4 vCPUs (Intel Xeon).", "Together these used 20 vCPU-minutes."]}}